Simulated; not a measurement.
{"series": "Selective deposition: CoCp(CO)₂ [dicarbonyl(cyclopentadienyl)cobalt] on each surface", "what_changes": "the surface", "about": "These values are gathered from the members' own records, and the series may have further members that aren't given here. A pair of members is compared in the methods that have both. The methods disagree on it if two put it in opposite orders, each by more than any stated margin, and it's otherwise too close to tell if one is within that margin. Signs are counted likewise. A percentage is null where the mean size is within the margin. Agreement between methods doesn't show that they're right.", "quantities": [{"quantity": "the whole molecule's adsorption energy, in eV", "methods_and_checks": ["Plane-wave PAW DFT on slabs in the DFT code. Learned potentials proposed the structures, r²SCAN+rVV10 converged them, and any other method is a single point on those. Energies have no zero-point terms. The fastest of the searched reactions is taken for each member, by transition-state theory at 250 °C and 10 Pa, so its sort can change along the series. No rate can exceed the gas's collisions with a site. A star marks what is bound to the surface, and an amorphous face is one small patch, whose sites may not be typical. A product can fall back until its by-product leaves, or until a further step uses it up, which is assumed to take a second. An H atom that splits off an arriving molecule on a metal is assumed not to return. This method's transition states missed our check against measurements: r²SCAN+rVV10 put 18 of 19, mostly of small molecules on silicon and metals, lower against the gas than experiments do, and was off by 0.38 eV on average (76% of their mean size, or 3.7 decades in a rate at 250 °C), and rev-vdW-DF2 by 0.30 eV (59%). A second check judged r²SCAN+rVV10's mean errors by pass marks that we fixed beforehand. Its measurements are mostly of small molecules, and its desorptions mostly of weakly bound ones, near 200 K. The 55 free-energy barriers to desorption from metals were 22% off, mostly too high, which passes, but is no better than guessing one value for all (rev-vdW-DF2 was 30% off, mostly too low, and misses). Without Au and Ag r²SCAN+rVV10's error is 32%, which would miss. The 31 on bare oxides and graphite were 18% off, which passes (rev-vdW-DF2 was 29% off, and misses). The 20 prefactors of desorption were 1.5 decades off, mostly too high, which only just passes, but is no better than guessing one value for all. The 16 free-energy barriers to a first reaction on metals were 26% off, mostly too low, which misses (rev-vdW-DF2 was 26% off, mostly too low, and misses). The 14 free-energy barriers to a layer's decomposition on metals were 51% off, mostly too high, which misses, and is no better than guessing one value for all (rev-vdW-DF2 was 50% off, and misses). The worst was four times too high, in a perfect layer that left its fragments no free site, and 3 more layers gave no value. The 10 chances that a precursor reacts at a collision were 4.2 decades off, too high in 8, which misses, and is no better than guessing one value for all (rev-vdW-DF2 was 4.0 decades off, too high in 8, and misses). About half of those references are our estimates from the dose that saturates a face, whereas the calculation is for its best site. The 12 chances that H₂ or CH₄ reacts at a collision with a metal were 1.6 decades off, too high in 12, which passes (rev-vdW-DF2 was 1.0 decades off, too high in 10, and passes). The 43 full layers' densities were 27% off, which misses. On metals the outcome was right for 42 of 43 molecules that react on heating, and 18 of 27 that leave whole, which misses. Another 5 of its slowest cases hadn't ended. No rate was checked for a precursor of Mo, Ru or Hf, on a native oxide, or for any precursor on a layer. These are calculated steps on ideal slabs, and no forecast of whether or where a film grows, even where the methods agree. A rule that we built on such steps called 22 of 50 published cases of selective deposition rightly (44%), where always saying “no selectivity” gets 25."], "members": [{"member": "Cu₂O(100) with 5.6 bridging OH per nm² (a model of copper's native oxide)", "note": "No result was reached for scission of its Co–C₅H₅ bond, which might be fast.", "r²SCAN+rVV10": -0.8, "rev-vdW-DF2": -0.66, "optB88-vdW": -0.83, "HSE06-D3(BJ)": -0.86}, {"member": "TiN(111), with a full layer of O in the places of the next N, and H on one O in three", "note": "Our oxidised TiN ends in a closed, ordered layer, in which each O is bonded to three Ti, with no terminal OH or open Ti. In r²SCAN+rVV10 at 250 °C, eight inhibitors reacted 3 to 26 decades more slowly on it than on our amorphous TiO₂, so a real, disordered oxide on TiN may be far more reactive.", "r²SCAN+rVV10": -0.98, "rev-vdW-DF2": -0.84, "optB88-vdW": -1.03}, {"member": "a disordered RuO₂ layer on Ru(0001), with 3.8 OH per nm² (a model of ruthenium's native oxide)", "note": "The bound molecule is an ion, with a Bader charge of +0.8 e and no bond to the face. Its periodic images repel it, so a lone one would bind more strongly.", "r²SCAN+rVV10": -1.04, "rev-vdW-DF2": -0.54, "optB88-vdW": -0.87}, {"member": "amorphous Al₂O₃ with 7.2 OH per nm²", "note": "One of the face's protons moved to, or well towards, another atom under the bound molecule. The binding includes that, and no barrier to it was searched for.", "r²SCAN+rVV10": -0.93, "optB88-vdW": -0.97, "HSE06-D3(BJ)": -0.94, "ωB97M-V": -0.89}, {"member": "amorphous HfO₂ with 6.7 OH per nm²", "r²SCAN+rVV10": -1.01, "rev-vdW-DF2": -0.79, "optB88-vdW": -1.04, "HSE06-D3(BJ)": -1.11, "ωB97M-V": -1.01}, {"member": "amorphous SiO₂ with 4.1 OH per nm²", "r²SCAN+rVV10": -0.98, "rev-vdW-DF2": -0.83, "optB88-vdW": -1.13, "HSE06-D3(BJ)": -0.95, "ωB97M-V": -1.0}, {"member": "bare Co(0001)", "r²SCAN+rVV10": -2.72, "rev-vdW-DF2": -2.54, "optB88-vdW": -2.44}, {"member": "bare Ru(0001)", "r²SCAN+rVV10": -3.85, "rev-vdW-DF2": -3.34, "optB88-vdW": -3.14}, {"member": "bare TiN(100)", "note": "The bound molecule has a bond far longer than in the gas (Co–C, by 115%), so it's only loosely called whole. Its binding, and the barriers that count from it, are those of a molecule that has already opened or partly come apart.", "r²SCAN+rVV10": -2.2, "rev-vdW-DF2": -1.88, "optB88-vdW": -2.08}, {"member": "bare W(110)", "note": "The bound molecule has a bond far longer than in the gas (Co–C, by 110%), so it's only loosely called whole. Its binding, and the barriers that count from it, are those of a molecule that has already opened or partly come apart.", "r²SCAN+rVV10": -5.09, "rev-vdW-DF2": -4.52, "optB88-vdW": -4.13}, {"member": "methylated amorphous SiO₂ (a model of SiOCH), with 2.8 Si–CH₃ and 1.4 OH per nm²", "r²SCAN+rVV10": -0.75, "rev-vdW-DF2": -0.63, "optB88-vdW": -0.94, "HSE06-D3(BJ)": -0.82, "ωB97M-V": -0.81}]}, {"quantity": "the energy of the fastest reaction's top, from the reactants, in eV", "methods_and_checks": ["Plane-wave PAW DFT on slabs in the DFT code. Learned potentials proposed the structures, r²SCAN+rVV10 converged them, and any other method is a single point on those. Energies have no zero-point terms. The fastest of the searched reactions is taken for each member, by transition-state theory at 250 °C and 10 Pa, so its sort can change along the series. No rate can exceed the gas's collisions with a site. A star marks what is bound to the surface, and an amorphous face is one small patch, whose sites may not be typical. A product can fall back until its by-product leaves, or until a further step uses it up, which is assumed to take a second. An H atom that splits off an arriving molecule on a metal is assumed not to return. This method's transition states missed our check against measurements: r²SCAN+rVV10 put 18 of 19, mostly of small molecules on silicon and metals, lower against the gas than experiments do, and was off by 0.38 eV on average (76% of their mean size, or 3.7 decades in a rate at 250 °C), and rev-vdW-DF2 by 0.30 eV (59%). A second check judged r²SCAN+rVV10's mean errors by pass marks that we fixed beforehand. Its measurements are mostly of small molecules, and its desorptions mostly of weakly bound ones, near 200 K. The 55 free-energy barriers to desorption from metals were 22% off, mostly too high, which passes, but is no better than guessing one value for all (rev-vdW-DF2 was 30% off, mostly too low, and misses). Without Au and Ag r²SCAN+rVV10's error is 32%, which would miss. The 31 on bare oxides and graphite were 18% off, which passes (rev-vdW-DF2 was 29% off, and misses). The 20 prefactors of desorption were 1.5 decades off, mostly too high, which only just passes, but is no better than guessing one value for all. The 16 free-energy barriers to a first reaction on metals were 26% off, mostly too low, which misses (rev-vdW-DF2 was 26% off, mostly too low, and misses). The 14 free-energy barriers to a layer's decomposition on metals were 51% off, mostly too high, which misses, and is no better than guessing one value for all (rev-vdW-DF2 was 50% off, and misses). The worst was four times too high, in a perfect layer that left its fragments no free site, and 3 more layers gave no value. The 10 chances that a precursor reacts at a collision were 4.2 decades off, too high in 8, which misses, and is no better than guessing one value for all (rev-vdW-DF2 was 4.0 decades off, too high in 8, and misses). About half of those references are our estimates from the dose that saturates a face, whereas the calculation is for its best site. The 12 chances that H₂ or CH₄ reacts at a collision with a metal were 1.6 decades off, too high in 12, which passes (rev-vdW-DF2 was 1.0 decades off, too high in 10, and passes). The 43 full layers' densities were 27% off, which misses. On metals the outcome was right for 42 of 43 molecules that react on heating, and 18 of 27 that leave whole, which misses. Another 5 of its slowest cases hadn't ended. No rate was checked for a precursor of Mo, Ru or Hf, on a native oxide, or for any precursor on a layer. These are calculated steps on ideal slabs, and no forecast of whether or where a film grows, even where the methods agree. A rule that we built on such steps called 22 of 50 published cases of selective deposition rightly (44%), where always saying “no selectivity” gets 25."], "members": [{"member": "Cu₂O(100) with 5.6 bridging OH per nm² (a model of copper's native oxide)", "note": "CoCp(CO)₂ → C₇H₄CoO₂* + H*, by C–H scission. Another reaction is quicker, but mostly turns back (CoCp(CO)₂ → Co(C₅H₅)(CO)* + CO). No result was reached for scission of its Co–C₅H₅ bond, which might be fast.", "r²SCAN+rVV10": 0.53, "rev-vdW-DF2": 0.69, "optB88-vdW": 0.55, "HSE06-D3(BJ)": 0.53}, {"member": "TiN(111), with a full layer of O in the places of the next N, and H on one O in three", "note": "O–H* + CoCp(CO)₂ → O–Co(CO)₂* + CpH. Its top is the highest structure on the lowest way through all that DFT's search calculated, and may be no true saddle. In r²SCAN+rVV10 its products lie 0.47 eV above that top, which can matter more to its rate. Our oxidised TiN ends in a closed, ordered layer, in which each O is bonded to three Ti, with no terminal OH or open Ti. In r²SCAN+rVV10 at 250 °C, eight inhibitors reacted 3 to 26 decades more slowly on it than on our amorphous TiO₂, so a real, disordered oxide on TiN may be far more reactive.", "r²SCAN+rVV10": 0.19, "rev-vdW-DF2": 0.35, "optB88-vdW": 0.11}, {"member": "a disordered RuO₂ layer on Ru(0001), with 3.8 OH per nm² (a model of ruthenium's native oxide)", "note": "CoCp(CO)₂ → CoC₇H₅O₂*, with new covalent bonds. A path with no barrier was found. The bound molecule is an ion, with a Bader charge of +0.8 e and no bond to the face. Its periodic images repel it, so a lone one would bind more strongly."}, {"member": "amorphous Al₂O₃ with 7.2 OH per nm²", "note": "O–H* + CoCp(CO)₂ → O–Co(CO)₂* + CpH. One of the face's protons moved to, or well towards, another atom under the bound molecule. The binding includes that, and no barrier to it was searched for.", "r²SCAN+rVV10": 0.62, "rev-vdW-DF2": 0.7, "optB88-vdW": 0.34, "HSE06-D3(BJ)": 0.7, "ωB97M-V": 0.88}, {"member": "amorphous HfO₂ with 6.7 OH per nm²", "note": "CoCp(CO)₂ → Co(C₅H₅)(CO)* + CO. One of its bonds parts where no saddle was located, so its saddle is that of another stage. Its saddle is very loose, or another motion's.", "r²SCAN+rVV10": 0.56, "rev-vdW-DF2": 0.9, "optB88-vdW": 0.56, "HSE06-D3(BJ)": 0.37, "ωB97M-V": 0.19}, {"member": "amorphous SiO₂ with 4.1 OH per nm²", "note": "O–H* + CoCp(CO)₂ → O–Co(CO)₂* + CpH. Another proposed path, which might be lower, came to nothing in DFT.", "rev-vdW-DF2": 1.16, "optB88-vdW": 0.8, "HSE06-D3(BJ)": 1.05, "ωB97M-V": 1.05}, {"member": "bare Co(0001)", "note": "CoCp(CO)₂ → Co(C₅H₅)(CO)* + CO*.", "r²SCAN+rVV10": -2.52, "rev-vdW-DF2": -2.39, "optB88-vdW": -2.34}, {"member": "bare Ru(0001)", "note": "CoCp(CO)₂ → Co(C₅H₅)(CO)* + CO*. A path with no barrier was found."}, {"member": "bare W(110)", "note": "CoCp(CO)₂ → Co(C₅H₅)(CO)* + CO*. A path with no barrier was found. The bound molecule has a bond far longer than in the gas (Co–C, by 110%), so it's only loosely called whole. Its binding, and the barriers that count from it, are those of a molecule that has already opened or partly come apart."}, {"member": "methylated amorphous SiO₂ (a model of SiOCH), with 2.8 Si–CH₃ and 1.4 OH per nm²", "note": "O–H* + CoCp(CO)₂ → O–Co(CO)₂* + CpH. In r²SCAN+rVV10 its products lie 0.52 eV above that top, which can matter more to its rate.", "optB88-vdW": 0.8, "HSE06-D3(BJ)": 1.05, "ωB97M-V": 1.19}]}, {"quantity": "the fastest reaction's barrier from the bound molecule, in eV"}, {"quantity": "the fastest reaction's effective free-energy barrier G at 250 °C and 10 Pa, in eV, such that its rate for a site is (kT/h) exp(−G/kT)", "methods_and_checks": ["Plane-wave PAW DFT on slabs in the DFT code. Learned potentials proposed the structures, r²SCAN+rVV10 converged them, and any other method is a single point on those. Energies have no zero-point terms. The fastest of the searched reactions is taken for each member, by transition-state theory at 250 °C and 10 Pa, so its sort can change along the series. No rate can exceed the gas's collisions with a site. A star marks what is bound to the surface, and an amorphous face is one small patch, whose sites may not be typical. A product can fall back until its by-product leaves, or until a further step uses it up, which is assumed to take a second. An H atom that splits off an arriving molecule on a metal is assumed not to return. This method's transition states missed our check against measurements: r²SCAN+rVV10 put 18 of 19, mostly of small molecules on silicon and metals, lower against the gas than experiments do, and was off by 0.38 eV on average (76% of their mean size, or 3.7 decades in a rate at 250 °C), and rev-vdW-DF2 by 0.30 eV (59%). A second check judged r²SCAN+rVV10's mean errors by pass marks that we fixed beforehand. Its measurements are mostly of small molecules, and its desorptions mostly of weakly bound ones, near 200 K. The 55 free-energy barriers to desorption from metals were 22% off, mostly too high, which passes, but is no better than guessing one value for all (rev-vdW-DF2 was 30% off, mostly too low, and misses). Without Au and Ag r²SCAN+rVV10's error is 32%, which would miss. The 31 on bare oxides and graphite were 18% off, which passes (rev-vdW-DF2 was 29% off, and misses). The 20 prefactors of desorption were 1.5 decades off, mostly too high, which only just passes, but is no better than guessing one value for all. The 16 free-energy barriers to a first reaction on metals were 26% off, mostly too low, which misses (rev-vdW-DF2 was 26% off, mostly too low, and misses). The 14 free-energy barriers to a layer's decomposition on metals were 51% off, mostly too high, which misses, and is no better than guessing one value for all (rev-vdW-DF2 was 50% off, and misses). The worst was four times too high, in a perfect layer that left its fragments no free site, and 3 more layers gave no value. The 10 chances that a precursor reacts at a collision were 4.2 decades off, too high in 8, which misses, and is no better than guessing one value for all (rev-vdW-DF2 was 4.0 decades off, too high in 8, and misses). About half of those references are our estimates from the dose that saturates a face, whereas the calculation is for its best site. The 12 chances that H₂ or CH₄ reacts at a collision with a metal were 1.6 decades off, too high in 12, which passes (rev-vdW-DF2 was 1.0 decades off, too high in 10, and passes). The 43 full layers' densities were 27% off, which misses. On metals the outcome was right for 42 of 43 molecules that react on heating, and 18 of 27 that leave whole, which misses. Another 5 of its slowest cases hadn't ended. No rate was checked for a precursor of Mo, Ru or Hf, on a native oxide, or for any precursor on a layer. These are calculated steps on ideal slabs, and no forecast of whether or where a film grows, even where the methods agree. A rule that we built on such steps called 22 of 50 published cases of selective deposition rightly (44%), where always saying “no selectivity” gets 25."], "members": [{"member": "Cu₂O(100) with 5.6 bridging OH per nm² (a model of copper's native oxide)", "note": "CoCp(CO)₂ → C₇H₄CoO₂* + H*, by C–H scission. Another reaction is quicker, but mostly turns back (CoCp(CO)₂ → Co(C₅H₅)(CO)* + CO). In r²SCAN+rVV10 that rate is 10^-5.5 s⁻¹. No result was reached for scission of its Co–C₅H₅ bond, which might be fast.", "r²SCAN+rVV10": 1.92, "rev-vdW-DF2": 2.09, "optB88-vdW": 1.96, "HSE06-D3(BJ)": 1.92}, {"member": "TiN(111), with a full layer of O in the places of the next N, and H on one O in three", "note": "O–H* + CoCp(CO)₂ → O–Co(CO)₂* + CpH. Its top is the highest structure on the lowest way through all that DFT's search calculated, and may be no true saddle. In r²SCAN+rVV10 its products lie 0.47 eV above that top, which can matter more to its rate. In r²SCAN+rVV10 that rate is 10^-1.0 s⁻¹. Our oxidised TiN ends in a closed, ordered layer, in which each O is bonded to three Ti, with no terminal OH or open Ti. In r²SCAN+rVV10 at 250 °C, eight inhibitors reacted 3 to 26 decades more slowly on it than on our amorphous TiO₂, so a real, disordered oxide on TiN may be far more reactive.", "r²SCAN+rVV10": 1.45, "rev-vdW-DF2": 1.83, "optB88-vdW": 1.56}, {"member": "a disordered RuO₂ layer on Ru(0001), with 3.8 OH per nm² (a model of ruthenium's native oxide)", "note": "CoCp(CO)₂ → CoC₇H₅O₂*, with new covalent bonds. A path with no barrier was found. In r²SCAN+rVV10 that rate is 10^3.9 s⁻¹. The bound molecule is an ion, with a Bader charge of +0.8 e and no bond to the face. Its periodic images repel it, so a lone one would bind more strongly.", "r²SCAN+rVV10": 0.95, "rev-vdW-DF2": 1.32}, {"member": "amorphous Al₂O₃ with 7.2 OH per nm²", "note": "O–H* + CoCp(CO)₂ → O–Co(CO)₂* + CpH. In r²SCAN+rVV10 that rate is 10^-6.6 s⁻¹. One of the face's protons moved to, or well towards, another atom under the bound molecule. The binding includes that, and no barrier to it was searched for.", "r²SCAN+rVV10": 2.04, "rev-vdW-DF2": 2.12, "optB88-vdW": 1.76, "HSE06-D3(BJ)": 2.12, "ωB97M-V": 2.3}, {"member": "amorphous HfO₂ with 6.7 OH per nm²", "note": "CoCp(CO)₂ → Co(C₅H₅)(CO)* + CO. One of its bonds parts where no saddle was located, so its saddle is that of another stage. Its saddle is very loose, or another motion's. In r²SCAN+rVV10 that rate is 10^-6.7 s⁻¹.", "r²SCAN+rVV10": 2.05, "rev-vdW-DF2": 2.39, "optB88-vdW": 2.04, "HSE06-D3(BJ)": 1.85, "ωB97M-V": 1.67}, {"member": "amorphous SiO₂ with 4.1 OH per nm²", "note": "O–H* + CoCp(CO)₂ → O–Co(CO)₂* + CpH. Another proposed path, which might be lower, came to nothing in DFT. In r²SCAN+rVV10 that rate is 10^-11.1 s⁻¹.", "rev-vdW-DF2": 2.55, "optB88-vdW": 2.19, "HSE06-D3(BJ)": 2.44, "ωB97M-V": 2.44}, {"member": "bare Co(0001)", "note": "CoCp(CO)₂ → Co(C₅H₅)(CO)* + CO*. In r²SCAN+rVV10 that rate is 10^4.2 s⁻¹. Even unreacted, the molecule stays bound for over a second.", "r²SCAN+rVV10": 0.92, "rev-vdW-DF2": 1.02, "optB88-vdW": 0.94}, {"member": "bare Ru(0001)", "note": "CoCp(CO)₂ → Co(C₅H₅)(CO)* + CO*. A path with no barrier was found. In r²SCAN+rVV10 that rate is 10^4.2 s⁻¹. Even unreacted, the molecule stays bound for over a second.", "r²SCAN+rVV10": 0.91, "rev-vdW-DF2": 0.91, "optB88-vdW": 0.91}, {"member": "bare W(110)", "note": "CoCp(CO)₂ → Co(C₅H₅)(CO)* + CO*. A path with no barrier was found. In r²SCAN+rVV10 that rate is 10^4.2 s⁻¹. Even unreacted, the molecule stays bound for over a second. The bound molecule has a bond far longer than in the gas (Co–C, by 110%), so it's only loosely called whole. Its binding, and the barriers that count from it, are those of a molecule that has already opened or partly come apart.", "r²SCAN+rVV10": 0.91, "rev-vdW-DF2": 0.91, "optB88-vdW": 0.91}, {"member": "methylated amorphous SiO₂ (a model of SiOCH), with 2.8 Si–CH₃ and 1.4 OH per nm²", "note": "O–H* + CoCp(CO)₂ → O–Co(CO)₂* + CpH. In r²SCAN+rVV10 its products lie 0.52 eV above that top, which can matter more to its rate. In r²SCAN+rVV10 that rate is 10^-11.7 s⁻¹.", "r²SCAN+rVV10": 2.57, "rev-vdW-DF2": 2.53, "optB88-vdW": 2.23, "HSE06-D3(BJ)": 2.46, "ωB97M-V": 2.6}]}]}